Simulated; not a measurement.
{"material": "I4/mmm Pt₂Si(101) on P6₃/mmc Ru(0001)", "family": "joints between two conductors", "design": {"substrate": "Ru", "film": "Pt2Si", "fit": 1}, "method": "One abrupt interface between two stoichiometric slabs in vacuum, at 0 K, with the film strained to the substrate. Indices are on the axes of each space group's standard setting. Each crystal was relaxed beforehand in r²SCAN+rVV10 in VASP. The learned potential PET-MAD ranked its faces and endings, and with D3 chose the arrangement, and but for magnetic metals and some other magnets set the film's thinning and inner displacements and each slab's far face, which DFT holds as they are. r²SCAN+rVV10 in our DFT code (PAW, 480 eV, dipole correction) relaxed up to 6 Å on each side of the interface, and the same atoms of each slab alone, for up to three pairs of endings. The values are those of the pair with the highest work of separation less the cost of its two cuts, which is the potential's less what the bare slabs gain in DFT.", "check_against_measurements": {"summary": "The works were compared with published values for 30 pairs. The 6 pairs of solid elements, whose values rest on estimated surface energies, were 0.27 J/m² off (root mean square), but the 24 of a metal on a carbide, nitride or boride, mostly measured as liquid drops and then raised by 28% (the median by which the solid metals' calculated surface energies exceed their liquids' measured surface tensions), were 1.3 J/m² too high on average, and their differences hardly beat predicting none (1.15 against 1.26 J/m²). The work functions of 41 faces, nearly all of elements, were 0.31 eV off, and 0.11 eV too low on average. Works between other compounds, and the distance, are unchecked. About a fifth of the library was added after this comparison: most of its magnets, ordered alloys and semimetals, every crystal of over 24 atoms, and those with Pr, Nd or a noble gas.", "properties": {"work of separation": {"bar": "missed, with an error in a change of 1.18 J/m², against a bar of 0.45 and 1.44 for predicting no change", "least_change_taken_as_resolved": "1.45 J/m²"}, "contact potential": {"bar": "missed, with an error in a change of 0.41 eV, against a bar of 0.30 and 0.82 for predicting no change", "least_change_taken_as_resolved": "0.45 eV"}}}, "warnings": ["Nothing tests how far the two crystals would react in time, or whether this interface could be grown. Other faces, endings or oxygen contents can give very different values."], "substrate": {"formula": "Ru", "space_group": "P6_3/mmc", "lattice_lengths_A": [2.699, 2.699, 4.267], "face": "(0001)", "cells_in_the_ending": 1, "outer_planes_before_relaxing": "Ru, Ru at 2.1 Å", "bare_work_function_eV": 5.14}, "film": {"formula": "Pt2Si", "space_group": "I4/mmm", "lattice_lengths_A": [3.938, 3.938, 5.954], "face": "(101)", "cells_in_the_ending": 1, "outer_planes_before_relaxing": "Pt, Si at 0.8 Å, Pt at 1.6 Å", "on_the_relaxed_bare_face": "each element's outermost atom lies at a depth of 0.0 Å for Pt and 0.4 Å for Si", "note": "The lattice lengths are the unstrained crystal's, and the bare levels the strained film's.", "bare_work_function_eV": 5.19}, "fit": "3 cells of Pt₂Si(101) on 7 of Ru(0001), with [13-1] along [5-4-10], in 44.2 Å² and 78 atoms; the film is strained by +4.7% and +0.0% in the plane and −2.4% along its normal", "values": {"work_of_separation_J_per_m2": 3.45, "shortest_distance_across_A": 2.55, "contact_potential_eV": 0.05}, "standard_errors": {}, "definitions": {"work_of_separation_J_per_m2": "The energy to part the interface into two relaxed slabs, with the film still strained.", "shortest_distance_across_A": "The shortest distance between an atom of the substrate and one of the film.", "contact_potential_eV": "The film's work function less the substrate's, on the bare faces that join."}, "search": ["the learned potential PET-MAD, with D3's dispersion, relaxed 32 placings, and has a work of separation of 3.53 J/m² for this one", "Ru ends, before relaxing and in one cell of its face, in Ru, Ru at 2.1 Å", "Pt₂Si ends, before relaxing and in one cell of its face, in Pt, Si at 0.8 Å, Pt at 1.6 Å"], "other_endings": [], "bonding": "shortest distance across 2.55 Å (Pt–Ru, the film's atom first); contacts within 1.17 times their covalent radii and 0.7 Å of both atoms' shortest: Pt–Ru 20.4 per nm² at 2.55–3.08 Å, Si–Ru 6.8 per nm² at 2.58 Å", "structure": {"cell_A": [[-1.35, 7.013, 0.0], [-5.398, -4.675, 0.0], [0.0, 0.0, 38.4]], "symbols": "Ru Ru Ru Ru Ru Ru Ru Ru Ru Ru Ru Ru Ru Ru Ru Ru Ru Ru Ru Ru Ru Ru Ru Ru Ru Ru Ru Ru Ru Ru Ru Ru Ru Ru Ru Ru Ru Ru Ru Ru Ru Ru Pt Si Pt Pt Si Pt Pt Si Pt Pt Si Pt Pt Si Pt Pt Si Pt Pt Si Pt Pt Si Pt Pt Si Pt Pt Si Pt Pt Si Pt Pt Si Pt", "substrate_atoms": 42, "positions_from_the_learned_potential_A": [[-4.05, -0.78, 7.56], [-2.7, -1.56, 9.62], [-4.05, -0.78, 11.77], [-2.68, -1.58, 13.88], [-4.05, -0.78, 15.9], [-2.76, -1.56, 17.96], [-5.4, 1.56, 7.56], [-4.05, 0.78, 9.62], [-5.4, 1.56, 11.77], [-4.04, 0.81, 13.87], [-5.41, 1.58, 16.03], [-4.02, 0.72, 17.96], [-2.7, 1.56, 7.56], [-1.35, 0.78, 9.62], [-2.7, 1.56, 11.77], [-1.35, 0.77, 13.89], [-2.65, 1.58, 16.07], [-1.4, 0.7, 18.24], [-4.05, 3.89, 7.56], [-2.7, 3.12, 9.62], [-4.05, 3.89, 11.77], [-2.7, 3.12, 13.88], [-4.06, 3.84, 16.07], [-2.7, 3.12, 18.24], [-5.4, -3.12, 7.56], [-5.4, 3.12, 9.62], [-5.4, -3.12, 11.77], [-5.4, 3.12, 13.89], [-5.41, -3.14, 16.03], [-5.44, 3.2, 18.24], [-1.35, 3.89, 7.56], [-5.4, -1.56, 9.62], [-1.35, 3.89, 11.77], [-5.43, -1.57, 13.88], [-1.39, 3.93, 16.07], [-5.36, -1.51, 17.96], [-1.35, -0.78, 7.56], [-1.35, 5.45, 9.62], [-1.35, -0.78, 11.77], [-1.34, 5.45, 13.89], [-1.32, -0.78, 16.03], [-1.26, 5.45, 18.23], [-2.55, 3.24, 30.84], [-2.1, 0.9, 30.46], [-5.7, -2.21, 29.52], [-2.11, 0.9, 27.96], [-5.72, -2.23, 27.16], [-2.57, 3.22, 26.39], [-5.83, -2.32, 24.75], [-2.68, 3.13, 23.98], [-2.26, 0.79, 23.18], [-2.7, 3.11, 21.61], [-3.51, -3.04, 20.6], [-5.82, -2.45, 20.29], [-3.9, -0.65, 30.84], [-4.8, 4.02, 30.46], [-3.0, 5.58, 29.52], [-4.81, 4.01, 27.96], [-3.02, 5.56, 27.16], [-3.92, -0.68, 26.39], [-3.13, 5.47, 24.75], [-4.03, -0.77, 23.98], [-4.92, 3.91, 23.18], [-4.04, -0.78, 21.62], [-6.26, -0.11, 20.6], [-3.06, 5.53, 20.29], [-6.6, 2.46, 30.84], [-6.15, 0.13, 30.46], [-4.35, 1.68, 29.52], [-6.16, 0.12, 27.96], [-4.37, 1.67, 27.16], [-6.62, 2.44, 26.39], [-4.48, 1.57, 24.75], [-6.73, 2.35, 24.02], [-6.29, -0.02, 23.18], [-6.75, 2.33, 21.74], [-2.35, 0.81, 20.6], [-4.61, 1.59, 20.29]], "relaxed_positions_A": [[-4.05, -0.78, 7.56], [-2.7, -1.56, 9.62], [-4.05, -0.78, 11.77], [-2.69, -1.57, 13.91], [-4.05, -0.78, 15.95], [-2.75, -1.57, 18.0], [-5.4, 1.56, 7.56], [-4.05, 0.78, 9.62], [-5.4, 1.56, 11.77], [-4.05, 0.8, 13.91], [-5.4, 1.57, 16.04], [-4.02, 0.74, 18.0], [-2.7, 1.56, 7.56], [-1.35, 0.78, 9.62], [-2.7, 1.56, 11.77], [-1.36, 0.78, 13.92], [-2.66, 1.56, 16.07], [-1.37, 0.72, 18.19], [-4.05, 3.89, 7.56], [-2.7, 3.12, 9.62], [-4.05, 3.89, 11.77], [-2.7, 3.12, 13.91], [-4.07, 3.86, 16.07], [-2.7, 3.12, 18.16], [-5.4, -3.12, 7.56], [-5.4, 3.12, 9.62], [-5.4, -3.12, 11.77], [-5.4, 3.12, 13.92], [-5.41, -3.13, 16.04], [-5.43, 3.16, 18.2], [-1.35, 3.89, 7.56], [-5.4, -1.56, 9.62], [-1.35, 3.89, 11.77], [-5.42, -1.57, 13.91], [-1.37, 3.93, 16.07], [-5.38, -1.51, 18.0], [-1.35, -0.78, 7.56], [-1.35, 5.45, 9.62], [-1.35, -0.78, 11.77], [-1.35, 5.45, 13.92], [-1.34, -0.78, 16.04], [-1.29, 5.46, 18.2], [-2.57, 3.23, 30.84], [-2.12, 0.89, 30.47], [-5.72, -2.22, 29.53], [-2.13, 0.89, 27.96], [-5.74, -2.24, 27.16], [-2.59, 3.21, 26.4], [-5.85, -2.34, 24.76], [-2.69, 3.11, 23.98], [-2.27, 0.78, 23.18], [-2.7, 3.11, 21.62], [-3.51, -3.02, 20.57], [-5.84, -2.47, 20.32], [-3.92, -0.67, 30.84], [-4.82, 4.01, 30.47], [-3.02, 5.57, 29.53], [-4.83, 4.0, 27.96], [-3.04, 5.55, 27.16], [-3.94, -0.69, 26.4], [-3.15, 5.46, 24.76], [-4.05, -0.78, 23.99], [-4.93, 3.91, 23.18], [-4.05, -0.78, 21.63], [-6.26, -0.13, 20.57], [-3.05, 5.53, 20.32], [-6.62, 2.45, 30.84], [-6.17, 0.11, 30.47], [-4.37, 1.67, 29.53], [-6.18, 0.11, 27.96], [-4.39, 1.65, 27.16], [-6.64, 2.43, 26.4], [-4.5, 1.56, 24.76], [-6.74, 2.34, 24.04], [-6.29, -0.03, 23.18], [-6.75, 2.34, 21.76], [-2.38, 0.81, 20.57], [-4.62, 1.61, 20.32]], "largest_force_eV_per_A": 0.048}, "run_times": ["structure search with the learned potential PET-MAD and D3 (78 atoms): 129 s on 16 vCPUs (AMD EPYC).", "r²SCAN+rVV10 relaxation of a slab in our DFT code, 3 runs (36 to 78 atoms): 43 to 198 s each on 16 vCPUs (AMD EPYC).", "r²SCAN+rVV10 single point of a slab in our DFT code, 3 runs (36 to 78 atoms): 36 to 156 s each on 16 vCPUs (AMD EPYC)."]}